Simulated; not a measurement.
{"formula": "Zr2Ir", "space_group": "Pnma", "property": "plasma frequency and Fermi velocity", "method": {"name": "r²SCAN", "program": "The DFT code and BoltzTraP2 26.3.1", "known_error": "In our tests on 28 metals, its plasma frequencies missed the measured ones by 13% in the median and were mostly too high, most of all in the magnets Fe and FeSn, at 1.7 and 2.6 times the measured."}, "notes": ["BoltzTraP2 interpolated the bands from 156 irreducible k-points. The sums over the Fermi surface are at 300 K, without spin–orbit coupling. The plasma frequency is Drude's, unscreened. All electrons are taken to have one mean free path λ, which isn't calculated. Correlations that make electrons heavier are left out."], "values": {"plasma_frequency_eV": 3.08, "rms_fermi_velocity_1e5_m_per_s": 3.06, "resistivity_times_mean_free_path_1e-16_ohm_m2": 18.6, "lowest_plasma_frequency_eV": 2.64, "highest_plasma_frequency_eV": 3.46, "resistivity_times_mean_free_path_along_best_axis_1e-16_ohm_m2": 16.4, "resistivity_times_mean_free_path_along_worst_axis_1e-16_ohm_m2": 24.6}, "structure": {"cell": {"a": 6.657, "b": 4.504, "c": 8.216}, "sites": [["Zr", "4c", 0.007, 0.25, 0.1731], ["Zr", "4c", 0.1503, 0.25, 0.5858], ["Ir", "4c", 0.2446, 0.25, 0.9144]], "relaxed_in": "r²SCAN", "starting_structure": "a calculated one from the Open Quantum Materials Database"}, "ground_state": {"method": "r²SCAN", "program": "dft", "energy_above_hull_meV_per_atom": 0, "magnetic_order": "none"}, "notes_on_the_results": {"notes": ["The plasma frequency is 3.46 eV along a, 3.10 along b and 2.64 along c, with a root mean square of 3.08. On their own k-mesh, these sums have 0.80 states per eV and atom at the Fermi level.", "The resistivity times λ is 16.4 × 10⁻¹⁶ Ω m² along a, 16.7 along b and 24.6 along c, with a harmonic mean of 18.6."]}, "run_times": {"this_property": ["r²SCAN single point with band energies, 3 runs (12 atoms, 200 k-points): from 6 s (bands at 60 k-points) to 14 s (bands at 320 k-points) on 16 vCPUs (AMD EPYC), summing to 30 s.", "BoltzTraP2, band interpolation and Boltzmann transport, 2 runs (12 atoms, 10 bands): 4 s (60 irreducible k-points) and 4 s (156 irreducible k-points) on 4 vCPUs (AMD EPYC).", "Together these used 8.5 vCPU-minutes."]}}